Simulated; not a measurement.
{"formula": "Bi3TiTaO9", "space_group": "P2_1", "property": "relaxed structure and formation energy", "method": {"name": "r²SCAN", "program": "dft", "known_error": "On oxides and halides in our tests, it missed measured formation enthalpies by 0.07 eV per atom and volumes by 1% on average. Its competing phases and elements may have used any of our builds. Put on one zero, their energies agreed within 0.13 meV per atom in nine of ten, but about one magnetic run in fifty ended in another state."}, "notes": ["A learned potential took the relaxation's first steps, and DFT finished it. No distortion of lower symmetry was looked for, except any that an order of spins or orbitals brings, so the crystal may be unstable against one.", "The values with spin–orbit coupling rest on a further run, with no atom moved. All the others leave it out. In our tests on four compounds of Pb, formation energies lay 0.12 eV per atom below measured enthalpies on average without the coupling, and 0.03 below with it.", "The hull is built from a list of measured and predicted phases of these elements, in the same method. Most of those were relaxed by a learned potential and then loosely by DFT, which in a few left the potential's cell as it was.", "In our tests the cohesive energies of 22 transition metals missed by 0.4 eV per atom on average, and a compound carries its elements' errors in proportion.", "Without spin–orbit coupling, which lowers free atoms of Tl, Pb, Bi and Po, the cohesive energy is too high.", "A label such as Bi1 counts that element's sites, in the structure's order.", "Our list of phases has no other structure of this formula, so none was compared.", "With spin–orbit coupling a gap in r²SCAN is usually too narrow, so it needn't be nearer the real one than the gap without."], "values": {"formation_energy_eV_per_atom": -2.234, "energy_above_hull_meV_per_atom": 0, "cohesive_energy_eV_per_atom": 5.45, "band_gap_eV": 3.09, "gap_is_direct": false, "least_direct_gap_eV": 3.23, "density_g_per_cm3": 8.91, "volume_Å3_per_atom": 13.31, "magnetic_order": "none", "formation_energy_with_spin_orbit_eV_per_atom": -2.128, "band_gap_with_spin_orbit_eV": 2.8, "least_direct_gap_with_spin_orbit_eV": 2.95, "dimensions_of_bonding": 3, "is_polar": true, "nearest_neighbours_Å": {"Ti–O": 1.78, "Ta–O": 1.86, "Bi–O": 2.18}, "neighbours": {"Bi1 and Bi3": "6 O at 2.18 to 2.58 Å", "Bi2": "8 O at 2.25 to 2.60 Å", "Ti": "6 O (5 at 1.78 to 2.07 and 1 at 2.32 Å) [TiO₆ octahedron, uneven bonds, angles 77 to 102°]", "Ta": "6 O at 1.86 to 2.22 Å [TaO₆ octahedron, uneven bonds, angles 79 to 101°]", "O1": "1 Ta at 1.86 Å and 2 Bi at 2.52 and 2.58 Å", "O2 and O3": "1 Ta at 1.94 to 2.06 Å, 1 Ti at 1.92 to 2.07 Å (Ta–O–Ti 146 to 147°) and 2 Bi at 2.55 to 2.60 Å", "O4 and O5": "4 Bi at 2.18 to 2.50 Å", "O6": "1 Ta at 2.22 Å, 2 Bi at 2.25 and 2.30 Å and 1 Ti at 2.32 Å", "O7": "1 Ti at 1.78 Å and 2 Bi at 2.49 and 2.53 Å", "O8 and O9": "1 Ti at 1.90 to 2.03 Å, 1 Ta at 1.93 to 2.03 Å (Ti–O–Ta 154°) and 1 Bi at 2.47 to 2.52 Å"}, "shortest_distances_of_other_pairs_Å": {"Bi–Ta": 3.29, "Bi–Ti": 3.3, "Bi–Bi": 3.63, "Ti–Ta": 3.81}, "lowest_mixture_of_other_formulas": [{"formula": "Bi7Ti4TaO21", "space_group": "C2", "share_of_atoms": 0.589, "formation_energy_eV_per_atom": -2.266, "structure_is_by_analogy": true}, {"formula": "Bi4Ta2O11", "space_group": "P-1", "share_of_atoms": 0.304, "formation_energy_eV_per_atom": -2.099, "structure_is_from": "the Materials Project"}, {"formula": "BiTaO4", "space_group": "Pnna", "share_of_atoms": 0.107, "formation_energy_eV_per_atom": -2.427, "structure_is_from": "the Materials Project"}], "energy_above_that_mixture_meV_per_atom": -1}, "structure": {"cell": {"a": 5.39, "b": 5.445, "c": 12.974, "beta": 101.76}, "sites": [["Bi", "2a", 0.0257, 0, 0.1004], ["Bi", "2a", 0.2587, 0.0091, 0.501], ["Bi", "2a", 0.428, 0.9932, 0.8985], ["Ti", "2a", 0.3341, 0.5609, 0.6762], ["Ta", "2a", 0.1654, 0.5642, 0.3262], ["O", "2a", 0.0316, 0.5666, 0.1822], ["O", "2a", 0.0321, 0.7985, 0.631], ["O", "2a", 0.0965, 0.2993, 0.6324], ["O", "2a", 0.2395, 0.77, 0.9994], ["O", "2a", 0.2605, 0.2704, 0.9995], ["O", "2a", 0.3236, 0.6019, 0.4973], ["O", "2a", 0.3406, 0.5747, 0.8136], ["O", "2a", 0.3678, 0.8788, 0.3295], ["O", "2a", 0.4702, 0.3763, 0.3309]], "relaxed_in": "r²SCAN", "before_relaxation": {"source": "a guess, made by putting other elements into another crystal's structure, and relaxing or resizing it with learned potentials", "space_group": "P2_1", "cell": {"a": 5.386, "b": 5.457, "c": 12.932, "beta": 101.84}, "sites": [["Bi", "2a", 0.0271, 0, 0.1013], ["Bi", "2a", 0.2552, 0.0087, 0.4997], ["Bi", "2a", 0.4284, 0.9978, 0.8987], ["Ti", "2a", 0.3338, 0.5615, 0.6761], ["Ta", "2a", 0.1662, 0.5645, 0.3266], ["O", "2a", 0.0285, 0.5687, 0.1823], ["O", "2a", 0.0335, 0.8006, 0.6302], ["O", "2a", 0.0946, 0.3018, 0.6307], ["O", "2a", 0.2415, 0.7704, 0.9996], ["O", "2a", 0.2591, 0.2709, 0.9999], ["O", "2a", 0.3228, 0.6027, 0.4974], ["O", "2a", 0.3384, 0.5712, 0.8135], ["O", "2a", 0.3674, 0.8791, 0.3288], ["O", "2a", 0.4678, 0.3757, 0.3294]]}}, "notes_on_the_results": {"notes": ["Through their 6 O, Bi1 and Bi3 each share edges with 6 Bi, and corners with 2 Bi (Bi–O–Bi 114 to 115°), 1 Ti and 1 Ta. Through its 8 O, Bi2 shares faces with 1 Ti and 1 Ta, edges with 2 Bi, 2 Ti and 2 Ta, and corners with 2 Bi, 1 Ti and 1 Ta. Through its 6 O, Ti shares a face with 1 Bi, edges with 2 Bi, and corners with 3 Bi and 5 Ta. Through its 6 O, Ta shares a face with 1 Bi, edges with 2 Bi, and corners with 3 Bi and 5 Ti.", "The formation energy is relative to rhombohedral Bi, ω-Ti (lower in r²SCAN than its usual form), bcc Ta and O₂ molecules.", "The relaxed crystal is itself among the listed phases, one built by analogy with a form of Bi₃TiNbO₉.", "No moments survive from a start with parallel spins.", "The band gap is indirect, from a point near k = (0.24, 0, −0.16) to the zone-boundary point k = (0, 0, 0.5). The least direct gap lies at a point near k = (0.12, 0, 0.01). Here k is in the reciprocal axes of the conventional cell.", "Without spin–orbit coupling, a wide gap in r²SCAN of an oxide of Bi is typically within about 10% of the measured edge of absorption."]}, "run_times": {"relaxation_and_ground_state": ["The learned potential PET-MAD, first guess at the structure, which DFT may not use (28 atoms): 18 s on 4 vCPUs (AMD EPYC).", "r²SCAN single point, 2 runs (28 atoms): 20 s (30 k-points, spin-polarised) and 23 s (112 k-points) on 16 vCPUs (AMD EPYC).", "r²SCAN single point (28 atoms, 24 k-points): 29 s on 4 vCPUs (AMD EPYC).", "r²SCAN relaxation (28 atoms, 30 k-points, 10 steps): 31 s on 16 vCPUs (AMD EPYC).", "r²SCAN single point with band energies, 3 runs (28 atoms, 30 k-points): from 17 s (bands at 20 k-points) to 39 s (bands at 82 k-points) on 16 vCPUs (AMD EPYC), summing to 79 s.", "r²SCAN+SOC single point with band energies, 2 runs (28 atoms, 24 k-points): 33 s (with a search for the band edges over many further k-points) and 41 s (bands at 15 k-points) on 16 vCPUs (AMD EPYC).", "Together these used 64 vCPU-minutes."]}}